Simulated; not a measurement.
{"formula": "AgO", "space_group": "P2_1/c", "property": "surface energy and band edges", "of": {"face": "(0 0 1)", "termination": "O, with 2 Ag at 1.16 Å beneath it as cut"}, "method": {"name": "r²SCAN on a slab, with HSE06 for the band edges that are marked so", "program": "dft", "known_error": "In our tests on ten faces, ionisation energies were on average 0.4 eV off in HSE06 and 0.8 in r²SCAN, and up to 1.1 and 1.7 too low (MgO), and seven faces' affinities 0.3 and 0.4 eV off on average, and up to 0.9 and 1.2; the surface energy is untested."}, "notes": ["The slab is bare and stoichiometric. A learned potential (PET-OMat) chose its cut and starting positions, from which r²SCAN relaxed it, with its middle held. A reconstruction may have been missed."], "caution": "Some of these results are doubtful; see the notes after them.", "values": {"surface_energy_J_per_m2": 1.05, "ionisation_energy_eV": 5.89, "electron_affinity_eV": 5.72, "ionisation_energy_hse06_eV": 6.51, "electron_affinity_hse06_eV": 5.64, "gap_at_face_eV": 0.16, "tensile_surface_stress_averaged_over_directions_N_per_m": 1.0, "outer_atoms_move_out_from_slab_middle_A": {"O": -0.43}}, "structure": {"cell": {"a": 5.797, "b": 3.53, "c": 5.535, "beta": 107.13}, "sites": [["Ag", "2a", 0, 0, 0], ["Ag", "2d", 0.5, 0, 0.5], ["O", "4e", 0.2068, 0.1684, 0.7803]], "relaxed_in": "r²SCAN", "starting_structure": "a measured one from the Crystallography Open Database", "slab": {"atoms": 32, "thickness_A": 21.2, "surface_cell": {"a": 3.53, "b": 5.8, "gamma": 90.0}}}, "ground_state": {"method": "r²SCAN", "program": "dft", "energy_above_hull_meV_per_atom": 0, "magnetic_order": "none"}, "notes_on_the_results": {"notes": ["Relaxing forms new Ag–O bonds of 2.17 Å in place of severed ones.", "It moves O atoms by up to 1.6 Å, so the values are of a face that has rearranged, and may no longer end as it was cut.", "The cut breaks 9.8 Ag–O (2.03 Å) bonds per nm², besides 19.5 Ag–O (2.68 to 2.88 Å) contacts, for the two new faces together.", "The remaining notes are on the crystal's structure and ground state.", "In r²SCAN, a gap as narrow as this crystal's is often half the real one, or less."]}, "run_times": {"this_property": ["The learned potential PET-OMat, first guess at the structure, which DFT may not use (8 atoms): 9 s on 4 vCPUs (Intel Xeon).", "The learned potential PET-OMat, screening and relaxations of candidate slabs, 3 runs (at most 128 atoms): from 71 s (1 face) to 4.0 min (12 faces) on 16 vCPUs, summing to 6.4 min.", "r²SCAN relaxation in a fixed cell (40 atoms, 16 k-points, cell with vacuum, 6 steps): 90 s on 4 vCPUs (Intel Xeon 6975P-C).", "r²SCAN relaxation in a fixed cell (40 atoms, 36 k-points, cell with vacuum, 4 steps): 57 s on 16 vCPUs (AMD EPYC).", "r²SCAN single point (40 atoms, 72 k-points, cell with vacuum): 65 s on 16 vCPUs (AMD EPYC).", "r²SCAN single point, 2 runs: 64 s (8 atoms, 1,944 k-points) and 80 s (16 atoms, 1,080 k-points) on 4 vCPUs (Intel Xeon 6975P-C).", "r²SCAN relaxation in a fixed cell, 6 runs (cell with vacuum): from 27 s (24 atoms, 28 k-points, 7 steps) to 7.0 min (80 atoms, 36 k-points, 8 steps) on 16 vCPUs (AMD EPYC), summing to 15 min.", "r²SCAN single point, 7 runs (cell with vacuum): from 15 s (24 atoms, 40 k-points) to 4.5 min (80 atoms, 72 k-points) on 16 vCPUs (AMD EPYC), summing to 11 min.", "r²SCAN single point, 2 runs: 10 s (8 atoms, 280 k-points) and 19 s (24 atoms, 15 k-points, cell with vacuum) on 4 vCPUs (AMD EPYC).", "HSE06 single point with band energies (8 atoms, 128 k-points, bands at 2 k-points): 20 s on 16 vCPUs (Intel Xeon).", "HSE06 single point (8 atoms, 128 k-points): 31 s on 16 vCPUs (Intel Xeon).", "r²SCAN single point with band energies, 2 runs (8 atoms, bands at 1 k-point): 8 s (128 k-points) and 9 s (160 k-points) on 4 vCPUs (AMD EPYC).", "r²SCAN single point with band energies (32 atoms, 40 k-points, bands at 37 k-points, cell with vacuum): 49 s on 16 vCPUs (AMD EPYC).", "HSE06 single point, 3 runs (cell with vacuum): from 45 s (24 atoms, 15 k-points) to 2.3 min (48 atoms, 9 k-points) on 16 vCPUs (AMD EPYC), summing to 5.3 min.", "Together these used 11 vCPU-hours.", "These runs were for 3 cuts of its faces together."]}}